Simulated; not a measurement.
{"formula": "SnP2S6", "space_group": "R3", "property": "relaxed structure and ground state", "method": {"name": "vdW-DF3-opt2", "program": "VASP 6.6.1", "in_general": "The crystal is relaxed with density functional theory in VASP, a plane-wave PAW code, using vdW-DF3-opt2, a nonlocal van der Waals functional, with spin. DFT starts from a learned potential's guess (PET-MAD or PET-OMat) where that lies near the starting structure, and from the starting structure too where the guess goes far. A few collinear magnetic orders are tried wherever a moment survives, and the relaxation keeps the starting symmetry unless such an order lowers it. All this is at 0 K, for perfectly ordered crystals, without zero-point energy, spin–orbit coupling or a Hubbard U. VASP gives the energies, forces and stresses, and our own optimiser moves the atoms and the cell, with the stress corrected for the finite cutoff."}, "structure": {"cell": {"a": 6.016, "c": 19.188}, "sites": [["Sn", "3a", 0, 0, 0], ["P", "3a", 0, 0, 0.274], ["P", "3a", 0, 0, 0.3906], ["S", "9b", 0.0063, 0.3402, 0.0861], ["S", "9b", 0.0077, 0.6706, 0.9127]], "relaxed_in": "vdW-DF3-opt2", "starting_structure": "a calculated one from the Materials Project", "before_relaxation": {"space_group": "R3", "cell": {"a": 6.059, "c": 20.255}, "sites": [["Sn", "3a", 0, 0, 0], ["P", "3a", 0, 0, 0.2782], ["P", "3a", 0, 0, 0.3877], ["S", "9b", 0.0183, 0.3397, 0.0816], ["S", "9b", 0.0191, 0.6808, 0.9179]]}}, "values": {"volume_Å3_per_atom": 22.28, "density_g_per_cm3": 3.09, "formation_energy_eV_per_atom": -0.302, "band_gap_eV": 1.06, "least_direct_gap_eV": 1.26, "magnetic_order": "none"}, "notes_on_the_results": {"notes": ["Relaxed SnP₂S₆: space group R3, 9 atoms in the primitive cell, 22.28 Å³ per atom, 3.09 g/cm³", "Neighbours: Sn has 6 S (3 at 2.61 and 3 at 2.62 Å) [SnS₆ octahedron, angles 83 to 97°]. P1 has 3 S at 2.04 Å and 1 P at 2.24 Å. P2 has 3 S at 2.04 Å and 1 P at 2.24 Å. S1 has 1 P at 2.04 Å and 1 Sn at 2.62 Å (P–S–Sn 102°). S2 has 1 P at 2.04 Å and 1 Sn at 2.61 Å (P–S–Sn 103°).", "The strongest bonds, judged by their lengths, form layers, and the shortest contact between those is S–S at 3.66 Å.", "Formation energy: −0.302 eV per atom, from white Sn (space group I4_1/amd; vdW-DF3-opt2 puts this form 13 meV per atom lower than grey Sn), black P (space group Cmce; measured enthalpies usually start from red P or else from white P, which lies higher) and orthorhombic S₈ (space group Fddd).", "Magnetism: no moments survive from a start with parallel spins.", "Band gap (vdW-DF3-opt2): 1.06 eV, indirect, from a point near k = (0.67, −0.34, 0.25) to Γ. The least direct gap is 1.26 eV, at a point near k = (0.65, −0.34, 0.26). Here k is in the reciprocal axes of the conventional cell."]}, "run_times": {"this_calculation": ["VASP, vdW-DF3-opt2 single point (9 atoms, 25 k-points, spin-polarised, light settings): 24 s on 16 vCPUs (AMD EPYC).", "The learned potential PET-OMat, finite-difference Hessian to precondition DFT's relaxation, 2 runs (9 atoms): 7 to 8 s each on 4 vCPUs (Intel Xeon).", "VASP, vdW-DF3-opt2 relaxation, 2 runs (9 atoms): 1.8 min (100 k-points, 3 steps) and 2.0 min (25 k-points, 6 steps) on 16 vCPUs (AMD EPYC).", "VASP, vdW-DF3-opt2 single point with band energies (9 atoms, 4×4×4 k-mesh, bands at 134 k-points): 82 s on 16 vCPUs (AMD EPYC).", "Together these used 90 vCPU-minutes."]}}